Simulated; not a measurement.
{"formula": "NiCuZn", "space_group": "C2/c", "property": "relaxed structure and formation energy", "method": {"name": "r²SCAN", "program": "dft", "known_error": "On alloys and other crystals with few anions or none in our tests, it missed measured formation enthalpies by 0.05 eV per atom and volumes by 1.5% on average. Its competing phases and elements may have used any of our builds. Put on one zero, their energies agreed within 0.13 meV per atom in nine of ten, but about one magnetic run in fifty ended in another state."}, "notes": ["A learned potential took the relaxation's first steps, and DFT finished it. No distortion of lower symmetry was looked for, except any that an order of spins or orbitals brings, so the crystal may be unstable against one.", "The hull is built from a list of measured and predicted phases of these elements, in the same method. Most of those were relaxed by a learned potential and then loosely by DFT, which in a few left the potential's cell as it was.", "In our tests the cohesive energies of 22 transition metals missed by 0.4 eV per atom on average, and a compound carries its elements' errors in proportion.", "The states at the Fermi level are averaged over about 0.1 eV.", "The formation energy is relative to ferromagnetic fcc Ni, fcc Cu and hcp Zn.", "Our list of phases has no other structure of this formula, so none was compared."], "values": {"formation_energy_eV_per_atom": -0.115, "energy_above_hull_meV_per_atom": 54, "cohesive_energy_eV_per_atom": 3.45, "band_gap_eV": 0.0, "states_at_fermi_level_per_eV_per_atom": 0.39, "unenhanced_sommerfeld_coefficient_mJ_per_K2_per_mol_of_atoms": 0.92, "density_g_per_cm3": 8.96, "volume_Å3_per_atom": 11.58, "magnetic_order": "none", "dimensions_of_bonding": 3, "is_polar": false, "nearest_neighbours_Å": {"Ni–Zn": 2.49, "Cu–Zn": 2.5}, "neighbours": {"Ni": "5 Zn (2 at 2.49, 2 at 2.50 and 1 at 2.59 Å), 5 Cu (2 at 2.53, 1 at 2.54 and 2 at 2.56 Å) and 2 Ni at 2.57 Å [cuboctahedron]", "Cu": "5 Zn (1 at 2.50, 2 at 2.55 and 2 at 2.57 Å), 2 Cu at 2.51 Å and 5 Ni (2 at 2.53, 1 at 2.54 and 2 at 2.56 Å) [cuboctahedron]", "Zn": "5 Ni (2 at 2.49, 2 at 2.50 and 1 at 2.59 Å), 5 Cu (1 at 2.50, 2 at 2.55 and 2 at 2.57 Å) and 2 Zn at 2.60 Å [cuboctahedron]"}, "lowest_mixture_of_other_formulas": [{"formula": "NiZn", "space_group": "P4/mmm", "share_of_atoms": 0.667, "formation_energy_eV_per_atom": -0.254, "structure_is_from": "the Materials Project"}, {"formula": "Cu", "share_of_atoms": 0.333}], "energy_above_that_mixture_meV_per_atom": 54}, "structure": {"cell": {"a": 4.367, "b": 7.627, "c": 4.388, "beta": 108.01}, "sites": [["Ni", "4e", 0, 0.2473, 0.25], ["Cu", "4e", 0, 0.5805, 0.25], ["Zn", "4e", 0, 0.9082, 0.25]], "relaxed_in": "r²SCAN", "before_relaxation": {"source": "a calculated one from the Alexandria database", "space_group": "C2/c", "cell": {"a": 4.446, "b": 7.719, "c": 4.458, "beta": 108.42}, "sites": [["Ni", "4e", 0, 0.2477, 0.25], ["Cu", "4e", 0, 0.5808, 0.25], ["Zn", "4e", 0, 0.9082, 0.25]]}}, "notes_on_the_results": {"notes": ["No lower state came from starting with parallel or opposed spins."]}, "run_times": {"relaxation_and_ground_state": ["The learned potential PET-OMat, first guess at the structure, which DFT may not use (6 atoms): 11 s on 4 vCPUs (AMD EPYC).", "r²SCAN single point, 7 runs (6 atoms): from 10 s (5×5×5 k-mesh, spin-polarised) to 34 s (8×8×8 k-mesh, spin-polarised, light settings) on 4 vCPUs, summing to 2.7 min.", "r²SCAN single point, 4 runs (12 atoms, 256 k-points, spin-polarised, light settings): 14 to 20 s each on 16 vCPUs (AMD EPYC), summing to 65 s.", "r²SCAN relaxation, 2 runs (6 atoms): 11 s (525 k-points, 6 steps) and 16 s (11×11×11 k-mesh, 4 steps) on 16 vCPUs (AMD EPYC).", "r²SCAN single point with band energies (6 atoms, 648 k-points, bands at 847 k-points): 11 s on 16 vCPUs (AMD EPYC).", "Together these used 39 vCPU-minutes."]}}